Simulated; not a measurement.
{"formula": "V4Ru3Rh", "space_group": "P4/mmm", "property": "altermagnetism and spin splitting", "method": {"name": "r²SCAN", "program": "dft", "known_error": "Its classing of a given order agreed with a second analysis for all 137 antiferromagnets in our tests, so it is as sure as the calculated order and structure."}, "notes": ["The remaining notes are on the crystal's structure and ground state.", "r²SCAN can give a metal moments that are too large, or that the real one lacks, and can choose the wrong order."], "values": {"is_altermagnet": false, "largest_spin_moment_within_a_sphere_μB": 1.06}, "structure": {"cell": {"a": 2.892, "c": 12.972}, "sites": [["V", "2g", 0, 0, 0.1218], ["V", "2g", 0, 0, 0.3679], ["Ru", "1c", 0.5, 0.5, 0], ["Ru", "2h", 0.5, 0.5, 0.2406], ["Rh", "1d", 0.5, 0.5, 0.5]], "relaxed_in": "r²SCAN", "starting_structure": "a calculated one from the Alexandria database"}, "ground_state": {"method": "r²SCAN", "program": "dft", "energy_above_hull_meV_per_atom": 69, "magnetic_order": "antiferromagnetic"}, "notes_on_the_results": {"notes": ["In the calculated order, spins are parallel out to 2.89 Å, and opposed in all of the V1–V1 pairs at 3.16 Å and in all of the V1–V2 pairs at 3.19 Å. An element's sites are numbered as they come in the structure. The real crystal's pattern can be another.", "It isn't an altermagnet, since an inversion takes one spin's atoms to the other's, which makes the two spins' bands the same at every k-point. None of the orders that were searched is one."]}}